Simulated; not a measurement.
{"formula": "CuCo3(PO4)4", "space_group": "Pm", "property": "orbital make-up of the electronic states", "method": {"name": "r²SCAN+U (U = 3 eV on Cu and 2.3 eV on Co), with Löwdin's projections of the states", "program": "our DFT code", "known_error": "In our tests on eleven compounds of Cr to Ni, VASP's U, which acts on other orbitals than our DFT code's, gave the d states 1 to 9 points more of the valence edge, in one made the lowest empty state another band's, and moved the d states' centre up by up to 0.4 eV and the anion's p down by up to 0.6 in the five where those were compared, while another choice of orbitals often changes a share by 10 to 60% of itself."}, "notes": ["Our DFT code projects the states on free atoms' orbitals, made orthogonal by Löwdin's method, and our own script averages over energy, so counts and shares are approximate.", "A shell's centre is the mean energy of the middle 80% of its filled states, over all its element's atoms, and its marks are the means around their 10% and 90% points. Its count includes its share of the bonds, so a formally empty shell has one too.", "What a shell has below the lowest energy that is counted, as in the 2s bands of N, O and F, is left out, so its count can be short.", "Energies are from the valence-band top, and states are counted down to −12 eV. A shell may have gaps between its marks, so its centre is a mean and needn't be a level. Weight in a distant band can pull a mark far out, and the centre too.", "The U lowers the filled states of the shell that it acts on and raises the empty ones, so these figures depend on its size.", "The shares of the highest filled and the lowest empty state are means over any states that are degenerate with them. Those within 0.3 eV can differ, since a flatter band nearby can outweigh that state.", "The rest of the states lies in shells that aren't named, such as most elements' outer s, or in no orbital, as between the atoms. Most metals' empty p shells aren't projected on, so their neighbours' counts and shares take in part of that weight.", "The remaining notes are on the crystal's structure and ground state.", "In our tests on oxides, the gap in r²SCAN with a U missed measured ones by 0.5 eV on average, and was about as often too wide as too narrow.", "r²SCAN+U can choose the wrong magnetic order, or give one to a crystal that really has none."], "caution": "The crystal's structure or ground state is in some doubt; see the notes after the results.", "values": {"filled_shells": {"Cu 3d": {"electrons_per_atom": 9.1, "centre_eV": -3.76, "lower_mark_eV": -6.2, "upper_mark_eV": -1.6}, "Co 3d": {"electrons_per_atom": 6.8, "centre_eV": -4.26, "lower_mark_eV": -7.0, "upper_mark_eV": -1.1}, "P 3p": {"electrons_per_atom": 1.0, "centre_eV": -5.22, "lower_mark_eV": -6.9, "upper_mark_eV": -2.4}, "O 2p": {"electrons_per_atom": 5.0, "centre_eV": -3.13, "lower_mark_eV": -6.9, "upper_mark_eV": -0.6}}, "shares_within_0.3_eV_of_the_valence_band_top_percent": {"O 2p": 83, "Co 3d": 14, "Cu 3d": 2, "the rest": 2}, "shares_within_0.3_eV_of_the_conduction_band_bottom_percent": {"O 2p": 51, "Cu 3d": 31, "Co 3d": 10, "P 3p": 1, "the rest": 6}, "shares_of_the_highest_filled_state_percent": {"O 2p": 86, "Co 3d": 11, "Cu 3d": 2, "the rest": 1}, "shares_of_the_lowest_empty_state_percent": {"O 2p": 49, "Cu 3d": 33, "Co 3d": 10, "P 3p": 2, "the rest": 7}}, "structure": {"cell": {"a": 4.774, "b": 5.816, "c": 9.813, "beta": 93.03}, "sites": [["Cu", "1a", -0.0187, 0, 0.0048], ["Co", "1a", 0.2897, 0, 0.5224], ["Co", "1b", 0.4162, 0.5, 0.0945], ["Co", "1b", 0.7734, 0.5, 0.5954], ["P", "1a", 0.4593, 0, 0.2069], ["P", "1a", 0.7748, 0, 0.7069], ["P", "1b", 0.2472, 0.5, 0.4059], ["P", "1b", 0.9308, 0.5, 0.9047], ["O", "1a", 0.0856, 0, 0.6889], ["O", "1a", 0.1375, 0, 0.1767], ["O", "1a", 0.505, 0, 0.3611], ["O", "1a", 0.7233, 0, 0.86], ["O", "1b", 0.1836, 0.5, 0.2536], ["O", "1b", 0.5678, 0.5, 0.43], ["O", "1b", 0.6214, 0.5, 0.9231], ["O", "1b", 1.0012, 0.5, 0.7542], ["O", "2c", 0.0979, 0.3025, 0.981], ["O", "2c", 0.1098, 0.2923, 0.478], ["O", "2c", 0.5896, 0.2134, 0.1416], ["O", "2c", 0.6108, 0.2024, 0.6338]], "relaxed_in": "r²SCAN+U (U = 3 eV on Cu and 2.3 eV on Co)", "starting_structure": "a calculated one from the Alexandria database"}, "ground_state": {"method": "r²SCAN+U", "program": "our DFT code", "energy_above_hull_meV_per_atom": 96, "magnetic_order": "antiferromagnetic", "kind_of_order_is_decided_in_this_method": false}, "notes_on_the_results": {"notes": ["The remaining notes are on the crystal's structure and ground state.", "Started from a learned potential's guess instead, DFT relaxes the crystal into another form, with space group Pm and 11.42 Å³ per atom, which is 12 meV per atom lower, and which the energy above the hull doesn't count.", "In its magnetic order, a distortion strains the crystal by up to 0.2% and shifts atoms by up to 0.02 Å, which is averaged out in the structure that is given.", "The electrons with a U may settle in several states, and this is the lowest that a search found in this cell."]}, "run_times": {"this_property": ["Our DFT code, r²SCAN+U single point with density of states (48 atoms, 60 k-points, 384-point k-mesh for the density of states, spin-polarised): 20 min on 16 vCPUs (AMD EPYC)."]}}